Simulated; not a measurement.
{"series": "Core levels of the products of the adsorption of XeF2 on the bare (110) faces of zinc-blende semiconductors", "what_changes": "the compound", "about": "These values are gathered from the members' own records, and the series may have further members that aren't given here. A pair of members is compared in the methods that have both. The methods disagree on it if two put it in opposite orders, each by more than any stated margin, and it's otherwise too close to tell if one is within that margin. Signs are counted likewise. A percentage is null where the mean size is within the margin. Agreement between methods doesn't show that they're right.", "quantities": [{"quantity": "F 1s binding energy from the clean face's vacuum level, in eV", "methods_and_checks": ["Plane-wave PAW DFT in VASP 6.6.1, as the difference of total energies with and without a core hole, corrected on a surface for the hole's periodic images. Each functional takes the same structure, which r²SCAN+rVV10 in our DFT code relaxed, mostly from a learned potential's proposal. Each element's binding energies are tied to one measured line, so the functionals' agreement on their size shows little, and it's their changes between members that test them. The runs have a frozen core, and on our test molecules r²SCAN's 2p shifts of Al, Si, P and S were on average 6 to 7% larger than all-electron PySCF's, by up to 0.6 eV, and some metals' were off by as large a share or more. A small shift whose initial- and final-state parts nearly cancel can be off by a larger one. A member with unlike atoms of an element gives the sort that its note names. Unless the quantity names an element, that atom can be of another element from one member to the next, as the one that binds comes first. Outside metals each face has its own zero, its vacuum level, so a change of binding energy between faces includes that of their potentials, and spectra wouldn't show it as it stands. Members can differ in their site and coverage, and their own records have the known errors."], "members": [{"member": "bare GaAs(110)", "note": "1s of F, bonded to As of the surface; its sort is unchecked against measurements", "r²SCAN": 689.37, "HSE06": 689.29, "PBEsol": 689.3}, {"member": "bare InP(110)", "note": "1s of F, bonded to P of the surface; its sort is unchecked against measurements", "r²SCAN": 690.8, "HSE06": 690.68, "PBEsol": 690.7}, {"member": "bare In₀.₅Ga₀.₅As(110)", "note": "1s of F, bonded to As of the surface; its sort is unchecked against measurements", "r²SCAN": 689.26, "HSE06": 689.17, "PBEsol": 689.2}], "agreement": {"margin": 0.1, "all methods": {"on_each_member's_sign": {"agree": 3, "disagree": 0}, "on_each_pair's_order": {"agree": 2, "disagree": 0, "too_close_to_tell": 1}}, "HSE06 against r²SCAN": {"on_each_member's_sign": {"agree": 3, "disagree": 0}, "on_each_pair's_order": {"agree": 3, "disagree": 0}, "mean_difference": -0.0967, "mean_absolute_difference_as_percent_of_the_mean_size": 0.0, "mean_absolute_difference_in_changes_between_members_as_percent_of_their_mean_size": 2.6}, "PBEsol against r²SCAN": {"on_each_member's_sign": {"agree": 3, "disagree": 0}, "on_each_pair's_order": {"agree": 2, "disagree": 0, "too_close_to_tell": 1}, "mean_difference": -0.0767, "mean_absolute_difference_as_percent_of_the_mean_size": 0.0, "mean_absolute_difference_in_changes_between_members_as_percent_of_their_mean_size": 2.6}}}, {"quantity": "shift from free XeF2's F bonded to Xe, in eV", "methods_and_checks": ["Plane-wave PAW DFT in VASP 6.6.1, as the difference of total energies with and without a core hole, corrected on a surface for the hole's periodic images. Each functional takes the same structure, which r²SCAN+rVV10 in our DFT code relaxed, mostly from a learned potential's proposal. Each element's binding energies are tied to one measured line, so the functionals' agreement on their size shows little, and it's their changes between members that test them. The runs have a frozen core, and on our test molecules r²SCAN's 2p shifts of Al, Si, P and S were on average 6 to 7% larger than all-electron PySCF's, by up to 0.6 eV, and some metals' were off by as large a share or more. A small shift whose initial- and final-state parts nearly cancel can be off by a larger one. A member with unlike atoms of an element gives the sort that its note names. Unless the quantity names an element, that atom can be of another element from one member to the next, as the one that binds comes first. Outside metals each face has its own zero, its vacuum level, so a change of binding energy between faces includes that of their potentials, and spectra wouldn't show it as it stands. Members can differ in their site and coverage, and their own records have the known errors."], "members": [{"member": "bare GaAs(110)", "note": "1s of F, bonded to As of the surface; counted from free XeF2's F bonded to Xe; its sort is unchecked against measurements", "r²SCAN": -1.97, "HSE06": -1.93, "PBEsol": -2.16}, {"member": "bare InP(110)", "note": "1s of F, bonded to P of the surface; counted from free XeF2's F bonded to Xe; its sort is unchecked against measurements", "r²SCAN": -0.54, "HSE06": -0.54, "PBEsol": -0.76}, {"member": "bare In₀.₅Ga₀.₅As(110)", "note": "1s of F, bonded to As of the surface; counted from free XeF2's F bonded to Xe; its sort is unchecked against measurements", "r²SCAN": -2.08, "HSE06": -2.05, "PBEsol": -2.27}], "agreement": {"margin": 0.1, "all methods": {"on_each_member's_sign": {"agree": 3, "disagree": 0}, "on_each_pair's_order": {"agree": 3, "disagree": 0}}, "HSE06 against r²SCAN": {"on_each_member's_sign": {"agree": 3, "disagree": 0}, "on_each_pair's_order": {"agree": 3, "disagree": 0}, "mean_difference": 0.0233, "mean_absolute_difference_as_percent_of_the_mean_size": 1.5, "mean_absolute_difference_in_changes_between_members_as_percent_of_their_mean_size": 2.6}, "PBEsol against r²SCAN": {"on_each_member's_sign": {"agree": 3, "disagree": 0}, "on_each_pair's_order": {"agree": 3, "disagree": 0}, "mean_difference": -0.2, "mean_absolute_difference_as_percent_of_the_mean_size": 13.1, "mean_absolute_difference_in_changes_between_members_as_percent_of_their_mean_size": 1.9}}}, {"quantity": "Xe 3d5/2 binding energy from the clean face's vacuum level, in eV", "methods_and_checks": ["Plane-wave PAW DFT in VASP 6.6.1, as the difference of total energies with and without a core hole, corrected on a surface for the hole's periodic images. Each functional takes the same structure, which r²SCAN+rVV10 in our DFT code relaxed, mostly from a learned potential's proposal. Each element's binding energies are tied to one measured line, so the functionals' agreement on their size shows little, and it's their changes between members that test them. The runs have a frozen core, and on our test molecules r²SCAN's 2p shifts of Al, Si, P and S were on average 6 to 7% larger than all-electron PySCF's, by up to 0.6 eV, and some metals' were off by as large a share or more. A small shift whose initial- and final-state parts nearly cancel can be off by a larger one. A member with unlike atoms of an element gives the sort that its note names. Unless the quantity names an element, that atom can be of another element from one member to the next, as the one that binds comes first. Outside metals each face has its own zero, its vacuum level, so a change of binding energy between faces includes that of their potentials, and spectra wouldn't show it as it stands. Members can differ in their site and coverage, and their own records have the known errors."], "members": [{"member": "bare GaAs(110)", "note": "3d5/2 of Xe (which has no bond to the surface); its sort is unchecked against measurements", "r²SCAN": 675.17, "HSE06": 675.14, "PBEsol": 675.09}, {"member": "bare InP(110)", "note": "3d5/2 of Xe (which has no bond to the surface); its sort is unchecked against measurements", "r²SCAN": 675.34, "HSE06": 675.29, "PBEsol": 675.24}, {"member": "bare In₀.₅Ga₀.₅As(110)", "note": "3d5/2 of Xe (which has no bond to the surface); its sort is unchecked against measurements", "r²SCAN": 675.17, "HSE06": 675.13, "PBEsol": 675.08}], "agreement": {"margin": 0.1, "all methods": {"on_each_member's_sign": {"agree": 3, "disagree": 0}, "on_each_pair's_order": {"agree": 2, "disagree": 0, "too_close_to_tell": 1}}, "HSE06 against r²SCAN": {"on_each_member's_sign": {"agree": 3, "disagree": 0}, "on_each_pair's_order": {"agree": 2, "disagree": 0, "too_close_to_tell": 1}, "mean_difference": -0.04, "mean_absolute_difference_as_percent_of_the_mean_size": 0.0, "mean_absolute_difference_in_changes_between_members_as_percent_of_their_mean_size": 11.8}, "PBEsol against r²SCAN": {"on_each_member's_sign": {"agree": 3, "disagree": 0}, "on_each_pair's_order": {"agree": 2, "disagree": 0, "too_close_to_tell": 1}, "mean_difference": -0.09, "mean_absolute_difference_as_percent_of_the_mean_size": 0.0, "mean_absolute_difference_in_changes_between_members_as_percent_of_their_mean_size": 11.8}}}, {"quantity": "shift from free XeF2's Xe bonded to 2 F, in eV", "methods_and_checks": ["Plane-wave PAW DFT in VASP 6.6.1, as the difference of total energies with and without a core hole, corrected on a surface for the hole's periodic images. Each functional takes the same structure, which r²SCAN+rVV10 in our DFT code relaxed, mostly from a learned potential's proposal. Each element's binding energies are tied to one measured line, so the functionals' agreement on their size shows little, and it's their changes between members that test them. The runs have a frozen core, and on our test molecules r²SCAN's 2p shifts of Al, Si, P and S were on average 6 to 7% larger than all-electron PySCF's, by up to 0.6 eV, and some metals' were off by as large a share or more. A small shift whose initial- and final-state parts nearly cancel can be off by a larger one. A member with unlike atoms of an element gives the sort that its note names. Unless the quantity names an element, that atom can be of another element from one member to the next, as the one that binds comes first. Outside metals each face has its own zero, its vacuum level, so a change of binding energy between faces includes that of their potentials, and spectra wouldn't show it as it stands. Members can differ in their site and coverage, and their own records have the known errors."], "members": [{"member": "bare GaAs(110)", "note": "3d5/2 of Xe (which has no bond to the surface); counted from free XeF2's Xe bonded to 2 F; its sort is unchecked against measurements", "r²SCAN": -4.45, "HSE06": -4.69, "PBEsol": -4.39}, {"member": "bare InP(110)", "note": "3d5/2 of Xe (which has no bond to the surface); counted from free XeF2's Xe bonded to 2 F; its sort is unchecked against measurements", "r²SCAN": -4.28, "HSE06": -4.54, "PBEsol": -4.24}, {"member": "bare In₀.₅Ga₀.₅As(110)", "note": "3d5/2 of Xe (which has no bond to the surface); counted from free XeF2's Xe bonded to 2 F; its sort is unchecked against measurements", "r²SCAN": -4.44, "HSE06": -4.7, "PBEsol": -4.4}], "agreement": {"margin": 0.1, "all methods": {"on_each_member's_sign": {"agree": 3, "disagree": 0}, "on_each_pair's_order": {"agree": 2, "disagree": 0, "too_close_to_tell": 1}}, "HSE06 against r²SCAN": {"on_each_member's_sign": {"agree": 3, "disagree": 0}, "on_each_pair's_order": {"agree": 2, "disagree": 0, "too_close_to_tell": 1}, "mean_difference": -0.253, "mean_absolute_difference_as_percent_of_the_mean_size": 5.8, "mean_absolute_difference_in_changes_between_members_as_percent_of_their_mean_size": 11.8}, "PBEsol against r²SCAN": {"on_each_member's_sign": {"agree": 3, "disagree": 0}, "on_each_pair's_order": {"agree": 2, "disagree": 0, "too_close_to_tell": 1}, "mean_difference": 0.0467, "mean_absolute_difference_as_percent_of_the_mean_size": 1.1, "mean_absolute_difference_in_changes_between_members_as_percent_of_their_mean_size": 11.8}}}, {"quantity": "shift from the substrate's own line, of a surface atom that the species has changed, in eV", "methods_and_checks": ["Plane-wave PAW DFT in VASP 6.6.1, as the difference of total energies with and without a core hole, corrected on a surface for the hole's periodic images. Each functional takes the same structure, which r²SCAN+rVV10 in our DFT code relaxed, mostly from a learned potential's proposal. Each element's binding energies are tied to one measured line, so the functionals' agreement on their size shows little, and it's their changes between members that test them. The runs have a frozen core, and on our test molecules r²SCAN's 2p shifts of Al, Si, P and S were on average 6 to 7% larger than all-electron PySCF's, by up to 0.6 eV, and some metals' were off by as large a share or more. A small shift whose initial- and final-state parts nearly cancel can be off by a larger one. A member with unlike atoms of an element gives the sort that its note names. Unless the quantity names an element, that atom can be of another element from one member to the next, as the one that binds comes first. Outside metals each face has its own zero, its vacuum level, so a change of binding energy between faces includes that of their potentials, and spectra wouldn't show it as it stands. Members can differ in their site and coverage, and their own records have the known errors."], "members": [{"member": "bare GaAs(110)", "note": "2p3/2 of surface Ga bonded to 3 As, and to F of the species; its sort is unchecked against measurements", "r²SCAN": -0.04, "HSE06": -0.01, "PBEsol": -0.05}, {"member": "bare InP(110)", "note": "3d5/2 of surface In bonded to 3 P, and to F of the species; its sort is unchecked against measurements", "r²SCAN": -0.19, "HSE06": -0.17, "PBEsol": -0.18}, {"member": "bare In₀.₅Ga₀.₅As(110)", "note": "3d5/2 of surface As bonded to 2 Ga and In, and to F of the species; its sort is unchecked against measurements", "r²SCAN": 1.43, "HSE06": 1.47, "PBEsol": 1.26}], "agreement": {"margin": 0.1, "all methods": {"on_each_member's_sign": {"agree": 2, "disagree": 0, "too_close_to_tell": 1}, "on_each_pair's_order": {"agree": 3, "disagree": 0}}, "HSE06 against r²SCAN": {"on_each_member's_sign": {"agree": 2, "disagree": 0, "too_close_to_tell": 1}, "on_each_pair's_order": {"agree": 3, "disagree": 0}, "mean_difference": 0.03, "mean_absolute_difference_as_percent_of_the_mean_size": 5.4, "mean_absolute_difference_in_changes_between_members_as_percent_of_their_mean_size": 1.2}, "PBEsol against r²SCAN": {"on_each_member's_sign": {"agree": 2, "disagree": 0, "too_close_to_tell": 1}, "on_each_pair's_order": {"agree": 3, "disagree": 0}, "mean_difference": -0.0567, "mean_absolute_difference_as_percent_of_the_mean_size": 11.4, "mean_absolute_difference_in_changes_between_members_as_percent_of_their_mean_size": 11.1}}}]}